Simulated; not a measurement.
{"material": "amorphous Ta₂O₅ on InGaP₂", "family": "amorphous insulators on silicon, germanium and other cubic channels", "design": {"channel": "InGaP2", "host": "Ta", "guest": null, "share": 0.5, "nitrogen": 0}, "what": "one periodic stack of amorphous Ta₂O₅ and InGaP₂(001), with two interfaces", "formula": "Ga24In24Ta36O102P40", "method": "A stack is periodic, with two abrupt interfaces on InGaP₂(001), and has no native oxide, interlayer, hydrogen or fixed charge. Both of the channel's faces end in Ga and In. The insulator has just enough extra anions to take the electrons of the faces' cut bonds. The channel is an unstrained, ordered cell of eight atoms, and not a random alloy. The insulator was melted and quenched between the faces by the learned potential PET-MAD, with every mass set to 25 u, under restraints that keep the channel whole, its back bonds free of anions, the anions apart and the film unpolarised. Then r²SCAN relaxed it for up to about eight steps at one k-point, with the channel's inner planes held, and lined up the two sides by the potentials at their atoms. The insulator's edges are medians over 6 cells of the glass alone, which PET-MAD quenched and r²SCAN relaxed. They are from PBE0 with 1/ε∞ of exact exchange, in one snapshot of PET-MAD's zero-point and 300 K vibrations. The channel's edges are HSE06's at r²SCAN's lattice, with the valence edge raised as spin–orbit coupling raises r²SCAN's. The code is our DFT code, but for the channel's lattice and spin–orbit shift and the glass's ε∞, which are VASP's.", "check_against_measurements": {"summary": "This method failed its check, against internal photoemission from one group on 12 channels and photoemission from seven groups on silicon. Between channels, a change in the insulator's conduction edge over the channel's valence edge was 0.68 eV off (root mean square), where 0.5 was allowed and predicting no change gives 0.70. A change of insulator was 0.69 eV off for electrons, against 0.64, and 0.87 for holes, against 0.92. Without silica, both were about twice as far off as predicting no change. Against internal photoemission, the conduction edges of insulators other than silica lay 0.5 eV too low on silicon, on average, and 0.5 eV too high on germanium. Barriers for holes were 0.7 eV too high on average, and Al₂O₃'s and HfO₂'s on silicon 0.9 to 2.3 eV too high. Nine of the alloy channels weren't compared, SiGe among them. The channel's gap, which the barrier for electrons subtracts, is unchecked, as are the density, the permittivity and the bonds.", "properties": {}}, "caveats": ["The potential feels no long-range field, and it sets where the ions near the interface end up, and so the interface's dipole. Melting eight pairs again in r²SCAN moved their mean barriers by up to 0.7 eV, and the standard errors leave that out.", "A stack has a gap if r²SCAN gives it over 0.3 eV at its one k-point. The others are averaged in, and the mean is unsound if they are the majority.", "By our own rule, a cell is partly crystallised if its cations' strongest Bragg peak is over half a perfect crystal's. Glassy ones have 0.15 to 0.4 of it, and some lie between.", "The hybrid's gaps of these glasses can miss those of real films by about 2 eV either way. Silica's is 9.9 eV against a measured 8.9 (Afanas'ev and Stesmans, 2000)."], "this_stack": {"electron_barrier_ev": 1.082, "hole_barrier_ev": 2.856, "r2scan_gap_at_one_k_point_ev": 1.744}, "mean_of_all_stacks": {"electron_barrier_ev": 1.179, "hole_barrier_ev": 2.759, "percent_with_a_gap": 100.0}, "partly_crystallised": false, "strongest_bragg_peak_of_the_cations": 0.374, "mean_atom_of_the_channel_faces": {"bonds_to_insulator_anions": 2.375, "bonds_to_insulator_cations": 0.0, "bonds_along_the_face": 0.0, "share_with_under_four_bonds": 0.0}, "largest_force_left_ev_angstrom": 0.122, "quench_ps": 13.8, "structure_from_learned_potential": {"lattice_angstrom": [[11.355, 0.0, 0.0], [0.0, 11.355, 0.0], [0.0, 0.0, 33.364]], "sites_fractional": [["Ga", 0.9837, 0.9917, 0.415], ["In", 0.3046, 0.2613, 0.4326], ["Ga", 0.0064, 0.4861, 0.4294], ["In", 0.2935, 0.7857, 0.4362], ["Ga", 0.4993, 0.0095, 0.4254], ["In", 0.7428, 0.2315, 0.4286], ["Ga", 0.507, 0.5016, 0.4191], ["In", 0.7477, 0.7576, 0.4217], ["P", 0.1315, 0.3716, 0.3861], ["P", 0.3896, 0.1288, 0.3801], ["P", 0.1228, 0.8635, 0.3871], ["P", 0.3808, 0.6324, 0.3856], ["P", 0.6216, 0.3694, 0.3814], ["P", 0.8824, 0.1341, 0.3777], ["P", 0.6085, 0.8715, 0.3793], ["P", 0.8891, 0.6185, 0.3875], ["Ga", 0.008, 0.2581, 0.3408], ["In", 0.2468, 0.9985, 0.3416], ["Ga", 0.0032, 0.7458, 0.3424], ["In", 0.25, 0.5027, 0.3416], ["Ga", 0.5029, 0.2523, 0.3387], ["In", 0.7467, 0.9982, 0.3399], ["Ga", 0.4985, 0.7469, 0.3397], ["In", 0.7534, 0.5014, 0.3408], ["P", 0.1144, 0.125, 0.2978], ["P", 0.3856, 0.375, 0.2978], ["P", 0.1144, 0.625, 0.2978], ["P", 0.3856, 0.875, 0.2978], ["P", 0.6144, 0.125, 0.2978], ["P", 0.8856, 0.375, 0.2978], ["P", 0.6144, 0.625, 0.2978], ["P", 0.8856, 0.875, 0.2978], ["Ga", 0.0, 0.0, 0.2552], ["In", 0.25, 0.25, 0.2552], ["Ga", 0.0, 0.5, 0.2552], ["In", 0.25, 0.75, 0.2552], ["Ga", 0.5, 0.0, 0.2552], ["In", 0.75, 0.25, 0.2552], ["Ga", 0.5, 0.5, 0.2552], ["In", 0.75, 0.75, 0.2552], ["P", 0.1144, 0.375, 0.2127], ["P", 0.3856, 0.125, 0.2127], ["P", 0.1144, 0.875, 0.2127], ["P", 0.3856, 0.625, 0.2127], ["P", 0.6144, 0.375, 0.2127], ["P", 0.8856, 0.125, 0.2127], ["P", 0.6144, 0.875, 0.2127], ["P", 0.8856, 0.625, 0.2127], ["Ga", 0.0, 0.25, 0.1702], ["In", 0.25, 0.0, 0.1702], ["Ga", 0.0, 0.75, 0.1702], ["In", 0.25, 0.5, 0.1702], ["Ga", 0.5, 0.25, 0.1702], ["In", 0.75, 0.0, 0.1702], ["Ga", 0.5, 0.75, 0.1702], ["In", 0.75, 0.5, 0.1702], ["P", 0.1144, 0.125, 0.1276], ["P", 0.3856, 0.375, 0.1276], ["P", 0.1144, 0.625, 0.1276], ["P", 0.3856, 0.875, 0.1276], ["P", 0.6144, 0.125, 0.1276], ["P", 0.8856, 0.375, 0.1276], ["P", 0.6144, 0.625, 0.1276], ["P", 0.8856, 0.875, 0.1276], ["Ga", 0.999, 0.003, 0.0875], ["In", 0.2546, 0.2486, 0.0827], ["Ga", 0.9933, 0.4991, 0.084], ["In", 0.2506, 0.7515, 0.0855], ["Ga", 0.5, 0.0058, 0.0833], ["In", 0.7459, 0.2564, 0.0842], ["Ga", 0.5003, 0.496, 0.0858], ["In", 0.7496, 0.7502, 0.0847], ["P", 0.1055, 0.3682, 0.0426], ["P", 0.3943, 0.1307, 0.0363], ["P", 0.1254, 0.8955, 0.0474], ["P", 0.3782, 0.6109, 0.0461], ["P", 0.6183, 0.3855, 0.0388], ["P", 0.877, 0.1181, 0.0457], ["P", 0.6159, 0.8793, 0.0407], ["P", 0.878, 0.6262, 0.0381], ["Ga", 0.994, 0.23, 0.0025], ["In", 0.2575, 0.9995, 0.9934], ["Ga", 0.0124, 0.7641, 0.0097], ["In", 0.2163, 0.5135, 0.001], ["Ga", 0.5216, 0.2512, 0.9931], ["In", 0.7856, 0.9681, 0.9994], ["Ga", 0.4792, 0.7534, 0.0084], ["In", 0.6991, 0.5496, 0.993], ["O", 0.55, 0.0892, 0.5773], ["O", 0.441, 0.2481, 0.533], ["O", 0.6154, 0.5574, 0.826], ["O", 0.7333, 0.5958, 0.5384], ["O", 0.3633, 0.85, 0.7809], ["O", 0.273, 0.5079, 0.8758], ["Ta", 0.2733, 0.6287, 0.6861], ["Ta", 0.7099, 0.3595, 0.6714], ["O", 0.2056, 0.2979, 0.6828], ["Ta", 0.9218, 0.899, 0.576], ["O", 0.0723, 0.4273, 0.8362], ["O", 0.584, 0.6874, 0.9688], ["O", 0.4362, 0.8528, 0.6104], ["O", 0.4249, 0.8928, 0.4531], ["O", 0.964, 0.9696, 0.8185], ["O", 0.885, 0.2606, 0.8924], ["O", 0.3916, 0.787, 0.9144], ["O", 0.8677, 0.3591, 0.6733], ["O", 0.1119, 0.7043, 0.6742], ["O", 0.9785, 0.7649, 0.6069], ["Ta", 0.6739, 0.0795, 0.6109], ["O", 0.9298, 0.8687, 0.9772], ["O", 0.5059, 0.5576, 0.9049], ["Ta", 0.0412, 0.6443, 0.7321], ["O", 0.8936, 0.3713, 0.5719], ["O", 0.0622, 0.0842, 0.452], ["Ta", 0.8851, 0.3997, 0.9214], ["O", 0.8101, 0.4476, 0.8653], ["O", 0.4216, 0.2706, 0.7388], ["O", 0.0484, 0.5905, 0.4719], ["O", 0.6092, 0.8594, 0.7883], ["O", 0.5982, 0.9897, 0.6516], ["O", 0.1369, 0.5026, 0.7046], ["O", 0.732, 0.1196, 0.8685], ["O", 0.49, 0.7468, 0.5343], ["O", 0.8882, 0.6629, 0.7056], ["Ta", 0.1018, 0.6787, 0.5157], ["O", 0.6537, 0.2959, 0.7198], ["O", 0.69, 0.6657, 0.7645], ["Ta", 0.5502, 0.7475, 0.9106], ["Ta", 0.0039, 0.9831, 0.9332], ["O", 0.2481, 0.7394, 0.4973], ["Ta", 0.6465, 0.5034, 0.8789], ["O", 0.4598, 0.0921, 0.7904], ["O", 0.2052, 0.3717, 0.7714], ["O", 0.7401, 0.4835, 0.9357], ["Ta", 0.96, 0.209, 0.5846], ["O", 0.3477, 0.9725, 0.5403], ["Ta", 0.6635, 0.0596, 0.916], ["O", 0.033, 0.2124, 0.5345], ["O", 0.361, 0.2956, 0.8882], ["Ta", 0.9684, 0.8126, 0.8406], ["O", 0.1593, 0.6973, 0.9008], ["Ta", 0.7646, 0.2765, 0.8476], ["O", 0.6551, 0.061, 0.4375], ["Ta", 0.5693, 0.2011, 0.7584], ["O", 0.0044, 0.0352, 0.5878], ["O", 0.8759, 0.3088, 0.805], ["O", 0.2169, 0.6975, 0.7399], ["Ta", 0.505, 0.8585, 0.6656], ["O", 0.6963, 0.6752, 0.8842], ["O", 0.4393, 0.9312, 0.7095], ["O", 0.6986, 0.4652, 0.6222], ["Ta", 0.1069, 0.0542, 0.8287], ["O", 0.5309, 0.7823, 0.8539], ["O", 0.0361, 0.2588, 0.631], ["O", 0.6211, 0.3385, 0.8726], ["O", 0.0472, 0.1071, 0.9695], ["O", 0.666, 0.2232, 0.6421], ["Ta", 0.7519, 0.4527, 0.5704], ["O", 0.3073, 0.0911, 0.9407], ["Ta", 0.047, 0.3698, 0.6769], ["Ta", 0.4931, 0.9506, 0.7657], ["O", 0.0109, 0.3167, 0.7287], ["O", 0.2206, 0.7582, 0.5783], ["O", 0.842, 0.1373, 0.479], ["Ta", 0.6105, 0.6638, 0.5053], ["O", 0.0335, 0.6566, 0.8383], ["O", 0.0169, 0.4974, 0.9151], ["Ta", 0.5229, 0.3643, 0.5034], ["O", 0.8384, 0.9462, 0.5288], ["O", 0.9088, 0.3349, 0.9716], ["O", 0.0058, 0.8021, 0.5296], ["O", 0.229, 0.3934, 0.9517], ["Ta", 0.2477, 0.7463, 0.9441], ["O", 0.1739, 0.2855, 0.4746], ["Ta", 0.1967, 0.841, 0.779], ["O", 0.9982, 0.5246, 0.766], ["O", 0.366, 0.5037, 0.7096], ["O", 0.7817, 0.9383, 0.6042], ["O", 0.6175, 0.1499, 0.9606], ["O", 0.8133, 0.7737, 0.8256], ["O", 0.824, 0.0305, 0.9387], ["O", 0.4237, 0.3968, 0.4554], ["O", 0.9368, 0.3502, 0.4537], ["Ta", 0.3585, 0.133, 0.8913], ["O", 0.0196, 0.5072, 0.6381], ["Ta", 0.6568, 0.723, 0.8224], ["O", 0.6677, 0.5154, 0.6959], ["O", 0.031, 0.7752, 0.7675], ["O", 0.6402, 0.7722, 0.6829], ["Ta", 0.2911, 0.3625, 0.7258], ["O", 0.0879, 0.5795, 0.5607], ["O", 0.132, 0.6773, 0.9849], ["O", 0.6469, 0.3531, 0.5499], ["Ta", 0.4654, 0.0821, 0.5215], ["O", 0.8052, 0.1599, 0.5845], ["O", 0.3242, 0.5961, 0.9532], ["Ta", 0.7244, 0.6572, 0.7122], ["O", 0.6076, 0.0105, 0.5097], ["O", 0.9549, 0.8524, 0.8933], ["O", 0.2507, 0.5829, 0.6321], ["Ta", 0.0278, 0.3552, 0.7873], ["Ta", 0.359, 0.4372, 0.9231], ["O", 0.0566, 0.0593, 0.8855], ["O", 0.4703, 0.3627, 0.9578], ["O", 0.4013, 0.7248, 0.6759], ["Ta", 0.3616, 0.8199, 0.5618], ["Ta", 0.7604, 0.9927, 0.4815], ["O", 0.4258, 0.1264, 0.4692], ["O", 0.6253, 0.8963, 0.9231], ["O", 0.6574, 0.243, 0.8024], ["O", 0.6476, 0.3169, 0.4737], ["O", 0.5143, 0.523, 0.5189], ["O", 0.1502, 0.8986, 0.9466], ["O", 0.1517, 0.855, 0.8326], ["O", 0.5115, 0.0773, 0.8885], ["O", 0.267, 0.07, 0.8499], ["O", 0.3476, 0.8323, 0.9885], ["Ta", 0.025, 0.2239, 0.478], ["O", 0.6024, 0.6032, 0.4518], ["O", 0.6944, 0.796, 0.4831], ["O", 0.0799, 0.1999, 0.8073], ["Ta", 0.0933, 0.639, 0.6167], ["Ta", 0.1153, 0.5505, 0.8723], ["O", 0.6134, 0.0568, 0.7379], ["O", 0.1675, 0.9965, 0.7713], ["O", 0.859, 0.9116, 0.4418]]}, "structure_after_r2scan": {"lattice_angstrom": [[11.355, 0.0, 0.0], [0.0, 11.355, 0.0], [0.0, 0.0, 33.364]], "sites_fractional": [["Ga", 0.9873, 0.991, 0.4145], ["In", 0.2866, 0.2741, 0.4254], ["Ga", 0.0103, 0.4857, 0.4316], ["In", 0.3045, 0.8028, 0.4395], ["Ga", 0.5135, 0.0314, 0.4244], ["In", 0.7578, 0.2456, 0.4267], ["Ga", 0.5032, 0.493, 0.4184], ["In", 0.7454, 0.747, 0.4269], ["P", 0.1268, 0.3791, 0.3837], ["P", 0.3874, 0.1312, 0.3796], ["P", 0.1279, 0.8627, 0.3883], ["P", 0.3828, 0.6392, 0.3878], ["P", 0.6223, 0.369, 0.3794], ["P", 0.8874, 0.1341, 0.377], ["P", 0.6086, 0.8686, 0.3833], ["P", 0.891, 0.6187, 0.3895], ["Ga", 0.0083, 0.2572, 0.3395], ["In", 0.2473, 0.9977, 0.3413], ["Ga", 0.0035, 0.745, 0.343], ["In", 0.2543, 0.5097, 0.3415], ["Ga", 0.503, 0.2524, 0.3379], ["In", 0.7451, 0.9968, 0.3415], ["Ga", 0.5001, 0.7485, 0.3406], ["In", 0.7555, 0.5043, 0.3411], ["P", 0.1144, 0.125, 0.2978], ["P", 0.3856, 0.375, 0.2978], ["P", 0.1144, 0.625, 0.2978], ["P", 0.3856, 0.875, 0.2978], ["P", 0.6144, 0.125, 0.2978], ["P", 0.8856, 0.375, 0.2978], ["P", 0.6144, 0.625, 0.2978], ["P", 0.8856, 0.875, 0.2978], ["Ga", 0.0, 0.0, 0.2552], ["In", 0.25, 0.25, 0.2552], ["Ga", 0.0, 0.5, 0.2552], ["In", 0.25, 0.75, 0.2552], ["Ga", 0.5, 0.0, 0.2552], ["In", 0.75, 0.25, 0.2552], ["Ga", 0.5, 0.5, 0.2552], ["In", 0.75, 0.75, 0.2552], ["P", 0.1144, 0.375, 0.2127], ["P", 0.3856, 0.125, 0.2127], ["P", 0.1144, 0.875, 0.2127], ["P", 0.3856, 0.625, 0.2127], ["P", 0.6144, 0.375, 0.2127], ["P", 0.8856, 0.125, 0.2127], ["P", 0.6144, 0.875, 0.2127], ["P", 0.8856, 0.625, 0.2127], ["Ga", 0.0, 0.25, 0.1702], ["In", 0.25, 0.0, 0.1702], ["Ga", 0.0, 0.75, 0.1702], ["In", 0.25, 0.5, 0.1702], ["Ga", 0.5, 0.25, 0.1702], ["In", 0.75, 0.0, 0.1702], ["Ga", 0.5, 0.75, 0.1702], ["In", 0.75, 0.5, 0.1702], ["P", 0.1144, 0.125, 0.1276], ["P", 0.3856, 0.375, 0.1276], ["P", 0.1144, 0.625, 0.1276], ["P", 0.3856, 0.875, 0.1276], ["P", 0.6144, 0.125, 0.1276], ["P", 0.8856, 0.375, 0.1276], ["P", 0.6144, 0.625, 0.1276], ["P", 0.8856, 0.875, 0.1276], ["Ga", 0.9986, 0.0023, 0.0876], ["In", 0.2537, 0.2478, 0.0827], ["Ga", 0.9925, 0.4968, 0.0838], ["In", 0.2507, 0.7506, 0.0856], ["Ga", 0.4989, 0.0048, 0.0833], ["In", 0.7457, 0.2561, 0.0842], ["Ga", 0.5002, 0.4947, 0.0858], ["In", 0.7485, 0.75, 0.0846], ["P", 0.0994, 0.3606, 0.0421], ["P", 0.3893, 0.1253, 0.0361], ["P", 0.1205, 0.8907, 0.0468], ["P", 0.3748, 0.6065, 0.0459], ["P", 0.6138, 0.38, 0.0384], ["P", 0.8722, 0.1119, 0.0457], ["P", 0.6103, 0.8745, 0.0402], ["P", 0.8732, 0.6209, 0.0381], ["Ga", 0.9871, 0.2204, 0.0015], ["In", 0.2515, 0.9913, 0.9934], ["Ga", 0.0068, 0.758, 0.0095], ["In", 0.2131, 0.5064, 0.0018], ["Ga", 0.5167, 0.2432, 0.9928], ["In", 0.7786, 0.9628, 0.9994], ["Ga", 0.4729, 0.7481, 0.0074], ["In", 0.6935, 0.5449, 0.9934], ["O", 0.545, 0.0439, 0.5702], ["O", 0.4295, 0.2069, 0.5323], ["O", 0.5983, 0.5369, 0.826], ["O", 0.724, 0.55, 0.5402], ["O", 0.3445, 0.8258, 0.7775], ["O", 0.2583, 0.4912, 0.8755], ["Ta", 0.243, 0.6057, 0.6839], ["Ta", 0.6925, 0.317, 0.6684], ["O", 0.1821, 0.2691, 0.6868], ["Ta", 0.9111, 0.877, 0.5732], ["O", 0.053, 0.4109, 0.8374], ["O", 0.575, 0.6787, 0.9675], ["O", 0.4203, 0.8185, 0.6055], ["O", 0.4159, 0.94, 0.4604], ["O", 0.949, 0.9518, 0.8173], ["O", 0.8632, 0.2455, 0.8936], ["O", 0.3803, 0.7766, 0.9131], ["O", 0.8499, 0.2976, 0.6703], ["O", 0.0801, 0.6768, 0.6736], ["O", 0.958, 0.7384, 0.6048], ["Ta", 0.6589, 0.0453, 0.6075], ["O", 0.9203, 0.859, 0.977], ["O", 0.4921, 0.5446, 0.9045], ["Ta", 0.0161, 0.6255, 0.7322], ["O", 0.884, 0.3352, 0.5688], ["O", 0.0634, 0.0835, 0.4522], ["Ta", 0.8701, 0.3866, 0.9217], ["O", 0.7952, 0.4319, 0.8651], ["O", 0.4014, 0.2559, 0.7407], ["O", 0.0674, 0.5807, 0.4735], ["O", 0.5914, 0.8385, 0.7859], ["O", 0.5867, 0.9516, 0.6478], ["O", 0.1088, 0.477, 0.7041], ["O", 0.7178, 0.1005, 0.8672], ["O", 0.4847, 0.7168, 0.5307], ["O", 0.8624, 0.6482, 0.7075], ["Ta", 0.1086, 0.6677, 0.5196], ["O", 0.6314, 0.2659, 0.7182], ["O", 0.6541, 0.6402, 0.7614], ["Ta", 0.5378, 0.7329, 0.9095], ["Ta", 0.9917, 0.9699, 0.9323], ["O", 0.2567, 0.7409, 0.4979], ["Ta", 0.6346, 0.4893, 0.8791], ["O", 0.4356, 0.0661, 0.7871], ["O", 0.1837, 0.3574, 0.7725], ["O", 0.7265, 0.4709, 0.9362], ["Ta", 0.9556, 0.1811, 0.585], ["O", 0.3416, 0.9491, 0.5371], ["Ta", 0.6505, 0.0449, 0.9157], ["O", 0.0374, 0.188, 0.5359], ["O", 0.3477, 0.2819, 0.8883], ["Ta", 0.9505, 0.7953, 0.8389], ["O", 0.1489, 0.6824, 0.9006], ["Ta", 0.7455, 0.2587, 0.8479], ["O", 0.6744, 0.0711, 0.4332], ["Ta", 0.5484, 0.1796, 0.7585], ["O", 0.9969, 0.0065, 0.5895], ["O", 0.8558, 0.2919, 0.8056], ["O", 0.1909, 0.6754, 0.7381], ["Ta", 0.4841, 0.8266, 0.66], ["O", 0.6834, 0.6591, 0.8832], ["O", 0.4282, 0.9037, 0.7055], ["O", 0.6812, 0.418, 0.6198], ["Ta", 0.093, 0.0366, 0.8275], ["O", 0.5163, 0.7609, 0.8521], ["O", 0.0343, 0.2357, 0.6297], ["O", 0.6057, 0.323, 0.8735], ["O", 0.0333, 0.0964, 0.9673], ["O", 0.632, 0.1854, 0.6402], ["Ta", 0.7347, 0.403, 0.5675], ["O", 0.2908, 0.0791, 0.9396], ["Ta", 0.0241, 0.3398, 0.6781], ["Ta", 0.4757, 0.9269, 0.7616], ["O", 0.984, 0.2974, 0.7304], ["O", 0.2099, 0.7248, 0.5702], ["O", 0.8483, 0.1481, 0.4807], ["Ta", 0.6065, 0.6245, 0.506], ["O", 0.0213, 0.641, 0.8381], ["O", 0.0027, 0.4845, 0.9157], ["Ta", 0.5141, 0.3198, 0.4973], ["O", 0.8458, 0.9455, 0.5259], ["O", 0.8977, 0.3248, 0.9721], ["O", 0.0002, 0.7824, 0.5279], ["O", 0.221, 0.383, 0.9528], ["Ta", 0.2376, 0.736, 0.9434], ["O", 0.1782, 0.2816, 0.4753], ["Ta", 0.1783, 0.8221, 0.7776], ["O", 0.9761, 0.5065, 0.767], ["O", 0.3396, 0.484, 0.707], ["O", 0.7669, 0.9067, 0.5992], ["O", 0.6087, 0.1364, 0.9606], ["O", 0.7965, 0.7513, 0.8226], ["O", 0.8119, 0.0161, 0.9379], ["O", 0.4177, 0.3844, 0.4508], ["O", 0.9419, 0.3484, 0.4547], ["Ta", 0.3441, 0.1194, 0.8904], ["O", 0.9772, 0.4758, 0.6399], ["Ta", 0.6388, 0.7019, 0.8195], ["O", 0.6679, 0.4772, 0.6939], ["O", 0.0108, 0.7574, 0.7678], ["O", 0.6082, 0.7256, 0.6764], ["Ta", 0.2693, 0.3441, 0.7269], ["O", 0.0627, 0.558, 0.5607], ["O", 0.1266, 0.6696, 0.9856], ["O", 0.634, 0.2994, 0.5461], ["Ta", 0.4639, 0.0508, 0.5137], ["O", 0.7998, 0.1327, 0.5912], ["O", 0.3146, 0.5853, 0.9525], ["Ta", 0.6995, 0.6256, 0.7099], ["O", 0.6164, 0.9918, 0.5029], ["O", 0.939, 0.8379, 0.8914], ["O", 0.2133, 0.5539, 0.6305], ["Ta", 0.0083, 0.3394, 0.7887], ["Ta", 0.3484, 0.4244, 0.9229], ["O", 0.0416, 0.0437, 0.8835], ["O", 0.4622, 0.3524, 0.9571], ["O", 0.3614, 0.7089, 0.6721], ["Ta", 0.3513, 0.7932, 0.5539], ["Ta", 0.7712, 0.0044, 0.4791], ["O", 0.4754, 0.1523, 0.466], ["O", 0.6124, 0.8818, 0.9216], ["O", 0.6347, 0.224, 0.8027], ["O", 0.6535, 0.3208, 0.4705], ["O", 0.5091, 0.4802, 0.5148], ["O", 0.1371, 0.8853, 0.9455], ["O", 0.1369, 0.8391, 0.8314], ["O", 0.4974, 0.0648, 0.8889], ["O", 0.2522, 0.0563, 0.8487], ["O", 0.3401, 0.8243, 0.9871], ["Ta", 0.0297, 0.2201, 0.4801], ["O", 0.5985, 0.5881, 0.4501], ["O", 0.7047, 0.749, 0.4881], ["O", 0.0607, 0.1822, 0.8067], ["Ta", 0.0544, 0.6022, 0.6167], ["Ta", 0.1014, 0.5364, 0.8731], ["O", 0.5965, 0.036, 0.7373], ["O", 0.1509, 0.9778, 0.7697], ["O", 0.8607, 0.9101, 0.4417]]}, "definitions": "The barrier for holes is the channel's valence edge less the insulator's, and that for electrons is the insulator's conduction edge less the channel's. By our own rule, the glass's valence edge passes over one filled level for every 20 anions, which in oxides usually puts it 0.2 to 0.7 eV under the highest, and with nitrogen can put it further. Its conduction edge passes over up to as many empty levels that are spread over fewer than ten atoms.", "run_times": ["r²SCAN and HSE06 on the channel's crystal in our DFT code (8 atoms): 85 s on 16 vCPUs (Intel Xeon).", "melt, quench and vibrations of the glass with PET-MAD, 6 runs (98 atoms): 900 to 1,981 s each on 4 vCPUs (AMD EPYC, Intel Xeon).", "r²SCAN relaxation of the glass in our DFT code, 6 runs (98 atoms): 135 to 507 s each on 16 vCPUs (AMD EPYC, Intel Xeon).", "levels of the glass in our DFT code, once with HSE06 and twice with dielectric-dependent PBE0, 6 runs (98 atoms): 205 to 414 s each on 16 vCPUs (AMD EPYC).", "melt and quench of the insulator on the channel with PET-MAD, 10 runs (226 atoms): 549 to 1,226 s each on 16 vCPUs (AMD EPYC, Intel Xeon).", "r²SCAN relaxation of the stack in our DFT code, 10 runs (226 atoms): 208 to 638 s each on 16 vCPUs (AMD EPYC, Intel Xeon)."]}